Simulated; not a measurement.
{"formula": "Bi14O20(SeO4)", "space_group": "P1", "property": "refractive index and optical absorption", "method": {"name": "r²SCAN by independent particles, moved to HSE06's gap, without excitons, local fields, phonons or spin–orbit coupling", "program": "dft", "known_error": "In our tests on 54 crystals with direct gaps over 1.2 eV, it missed the refractive index measured below the gap by 3% on average, while Abbe numbers were about a quarter too high, and absorption near the edge was often only half the measured."}, "notes": ["If p, d or f levels of Bi form a band edge, spin–orbit coupling mixes them, which can brighten a weak or forbidden transition, though not one that parity forbids.", "The onsets share the error of HSE06's gap. In our tests on 56 compounds of Tl, Pb or Bi, HSE06 without spin–orbit coupling missed the measured gap by 0.5 eV on average, and was usually too wide.", "Coordinates of k are in the reciprocal axes of the conventional cell.", "The remaining notes are on the crystal's structure and ground state.", "With spin–orbit coupling a gap in r²SCAN is usually too narrow, so it needn't be nearer the real one than the gap without."], "caution": "Some of these results are doubtful; see the notes after them.", "structure": {"cell": {"a": 8.755, "b": 8.754, "c": 10.58, "alpha": 65.84, "beta": 65.64, "gamma": 89.68}, "sites": [["Bi", "1a", 0, 0, 0], ["Bi", "1a", 0.0261, 0.4923, 0.6618], ["Bi", "1a", 0.1148, 0.9327, 0.3511], ["Bi", "1a", 0.195, 0.4067, 0.9978], ["Bi", "1a", 0.2485, 0.8349, 0.6611], ["Bi", "1a", 0.3363, 0.3382, 0.3228], ["Bi", "1a", 0.4034, 0.8052, 0.0038], ["Bi", "1a", 0.5328, 0.7496, 0.3191], ["Bi", "1a", 0.5975, 0.2137, 0.9991], ["Bi", "1a", 0.6787, 0.7162, 0.6656], ["Bi", "1a", 0.7429, 0.1468, 0.3222], ["Bi", "1a", 0.8096, 0.6212, 0.9772], ["Bi", "1a", 0.9036, 0.0599, 0.6654], ["Bi", "1a", 0.9375, 0.5533, 0.3202], ["Se", "1a", 0.4727, 0.3047, 0.6339], ["O", "1a", 0.0068, 0.8783, 0.8196], ["O", "1a", 0.0722, 0.5804, 0.816], ["O", "1a", 0.0883, 0.3988, 0.4189], ["O", "1a", 0.1357, 0.7681, 0.1738], ["O", "1a", 0.1605, 0.0331, 0.5096], ["O", "1a", 0.2257, 0.7324, 0.5079], ["O", "1a", 0.2671, 0.2491, 0.6884], ["O", "1a", 0.2891, 0.2733, 0.1692], ["O", "1a", 0.349, 0.6495, 0.9065], ["O", "1a", 0.4697, 0.6052, 0.154], ["O", "1a", 0.4694, 0.9471, 0.1637], ["O", "1a", 0.4985, 0.4522, 0.6872], ["O", "1a", 0.5518, 0.1386, 0.7086], ["O", "1a", 0.5748, 0.387, 0.4425], ["O", "1a", 0.5854, 0.9028, 0.4181], ["O", "1a", 0.6457, 0.2768, 0.1508], ["O", "1a", 0.7072, 0.8192, 0.8223], ["O", "1a", 0.7678, 0.518, 0.8181], ["O", "1a", 0.7994, 0.7849, 0.1483], ["O", "1a", 0.8477, 0.1564, 0.9055], ["O", "1a", 0.8627, 0.9763, 0.5076], ["O", "1a", 0.9225, 0.6751, 0.5075], ["O", "1a", 0.9592, 0.0896, 0.1767], ["O", "1a", 0.9791, 0.4582, 0.1481]], "relaxed_in": "r²SCAN", "starting_structure": "a guess, made by putting other elements into another crystal's structure, and relaxing or resizing it with learned potentials"}, "values": {"refractive_index_at_long_wavelengths": 2.25, "electronic_permittivity": 5.04, "refractive_index_at_589_nm": 2.33, "refractive_index_at_589_nm_by_polarisation": {"at 9° from b": 2.33, "at 7° from a": 2.33, "nearly perpendicular to the ab plane": 2.34}, "birefringence_at_long_wavelengths": 0.01, "birefringence_at_589_nm": 0.01, "abbe_number": 19, "onset_of_direct_absorption_at_1_per_μm_eV": 3.97, "onset_above_band_gap_eV": 0.13, "onset_of_direct_absorption_at_10_per_μm_eV": 4.2, "direct_absorption_at_589_nm_per_μm": 0, "efficiency_of_an_ideal_solar_cell_0.5_μm_thick_by_direct_absorption_percent": 0.1}, "ground_state": {"method": "r²SCAN", "program": "dft", "energy_above_hull_meV_per_atom": 0, "magnetic_order": "none"}, "notes_on_the_results": {"notes": ["Every transition is moved up by 0.67 eV, which makes the least direct gap 3.84 eV, as in HSE06. That is also its band gap, to within 0.02 eV.", "The transition across r²SCAN's least direct gap, at a point near k = (0.01, −0.01, 0.2), is weak: its Kane energy 2|p|²/m is 0.14 eV, as a mean over polarisations. The first transition at that point whose mean Kane energy is 1 eV or more lies 0.62 eV higher.", "The polarisations' onsets lie close together: their spread, from where one reaches 1 per μm to where all do, is 0.05 eV.", "Up to 11 eV, the mean ε₂, smoothed, has a peak of 6.7 at 6.4 eV.", "Spin–orbit coupling, which is left out, narrows the least direct gap by 0.35 eV, and may move the onsets by as much.", "The remaining notes are on the crystal's structure and ground state.", "The ground state's band edges weren't searched for again with spin–orbit coupling, so its gap with that may be too wide.", "Without spin–orbit coupling, a wide gap in r²SCAN of an oxide of Bi is typically within about 10% of the measured edge of absorption."]}, "run_times": {"this_property": ["HSE06 single point with band energies (39 atoms, 12 k-points, bands at 10 k-points): 2.4 min on 32 vCPUs (AMD EPYC).", "r²SCAN single point with independent-particle optics, 2 runs (39 atoms, 36 k-points): 75 s (1 k-point for the optics, 66 empty bands) and 26 min (133 empty bands) on 16 vCPUs (AMD EPYC).", "Together these used 8.6 vCPU-hours."]}}